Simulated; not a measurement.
{"formula": "K3U3GeS8", "space_group": "R-3m", "property": "orbital make-up of the electronic states", "method": {"name": "r²SCAN+rVV10, with Löwdin's projections of the states", "program": "our DFT code", "known_error": "In our tests on 61 crystals, our DFT code and VASP agreed within 0.05 eV on a centre and 1 point on a share nine times in ten, but another choice of orbitals often changes a share by 10 to 60% of itself, and typically moves a centre by 0.1 eV, or by 0.3 for an early metal's d and 0.7 for a metal's p."}, "notes": ["Our DFT code projects the states on free atoms' orbitals, made orthogonal by Löwdin's method, and our own script averages over energy, so counts and shares are approximate.", "A shell's centre is the mean energy of the middle 80% of its filled states, over all its element's atoms, and its marks are the means around their 10% and 90% points. Its count includes its share of the bonds, so a formally empty shell has one too.", "In reality the 5f states of U are much changed by spin–orbit coupling and by correlation, which are left out, so their figures are only a rough guide.", "Densities of states are of both spins, and are converged to about 5%, except beside narrow peaks and in dips. Those at the Fermi level are averaged over about 0.1 eV, so beside a steep edge they take in its tail.", "The empty d shell of K isn't projected on, though those of Ca, Sr and Ba are. So the other atoms' figures take in part of that weight, and can read up to about a fifth higher than they would beside one of those three.", "The rest of the states lies in shells that aren't named, such as most elements' outer s, or in no orbital, as between the atoms. Most metals' empty p shells aren't projected on, so their neighbours' counts and shares take in part of that weight.", "The d shell of U is wide enough to take in part of the neighbours' states, so its weight in the filled states and at the Fermi level can be too high.", "The remaining notes are on the crystal's structure and ground state.", "A partly filled 5f shell has several states in r²SCAN, and a calculation can end in one that is up to 0.1 eV per atom above the lowest, with another gap and another ranking of the magnetic orders.", "The ground state's moments on uranium are the spins alone, without the orbital moments that spin–orbit coupling brings. The real moments on uranium, and their order, may be quite different, or they may vanish.", "r²SCAN puts the filled 5f levels of uranium too high and the empty ones too low, which can close a gap, and then makes its magnetic order unreliable.", "r²SCAN+rVV10 can give a metal moments that are too large, or that the real one lacks, and can choose the wrong order."], "caution": "The crystal's structure or ground state is in some doubt; see the notes after the results.", "structure": {"cell": {"a": 8.087, "c": 21.753}, "sites": [["K", "9d", 0.5, 0, 0.5], ["U", "9e", 0.5, 0, 0], ["Ge", "3a", 0, 0, 0], ["S", "6c", 0, 0, 0.2646], ["S", "18h", 0.1657, 0.8343, 0.6014]], "relaxed_in": "r²SCAN+rVV10", "starting_structure": "a calculated one from the Alexandria database"}, "values": {"filled_shells": {"K 3p": {"electrons_per_atom": 6.0, "centre_eV": -14.69, "lower_mark_eV": -14.8, "upper_mark_eV": -14.4}, "U 6d": {"electrons_per_atom": 2.3, "centre_eV": null, "lower_mark_eV": null, "upper_mark_eV": -2.1}, "U 5f": {"electrons_per_atom": 2.9, "centre_eV": -0.92, "lower_mark_eV": -3.0, "upper_mark_eV": -0.3}, "Ge 4s": {"electrons_per_atom": 1.9, "centre_eV": -6.73, "lower_mark_eV": -10.6, "upper_mark_eV": -1.3}, "Ge 4p": {"electrons_per_atom": 1.7, "centre_eV": null, "lower_mark_eV": null, "upper_mark_eV": -3.0}, "S 3p": {"electrons_per_atom": 4.6, "centre_eV": -3.38, "lower_mark_eV": -4.7, "upper_mark_eV": -2.4}}, "states_at_the_fermi_level_per_eV_per_atom": 0.24, "mean_states_per_eV_per_atom_in_ranges_from_the_fermi_level": {"−1.5 to 0 eV": 0.37, "−0.3 to 0 eV": 0.28, "0 to 0.3 eV": 0.22, "0 to 1.5 eV": 0.59}, "shares_at_the_fermi_level_percent": {"U 5f": 74, "U 6d": 13, "S 3p": 9, "the rest": 3}, "states_at_the_fermi_level_per_eV_per_atom_of_its_element": {"U 6d": 0.16, "U 5f": 0.9, "Ge 4s": 0.0, "Ge 4p": 0.003, "S 3p": 0.042}}, "ground_state": {"method": "r²SCAN+rVV10", "program": "our DFT code", "energy_above_hull_meV_per_atom": 57, "magnetic_order": "ferromagnetic", "kind_of_order_is_decided_in_this_method": false}, "notes_on_the_results": {"notes": ["Part of U 6d lies far down, among the s bands, which pull its lower mark down to −13.2 eV, and can pull its centre too, which comes out at −5.25 eV, so neither is given as a value.", "Part of Ge 4p lies far down, among the s bands, which pull its lower mark down to −12.7 eV, and can pull its centre too, which comes out at −5.06 eV, so neither is given as a value.", "Energies are from the Fermi level, and states are counted down to −12 eV, or −17 for K 3p, U 6d, Ge 4s, Ge 4p and S 3p. A shell may have gaps between its marks, so its centre is a mean and needn't be a level. Weight in a distant band can pull a mark far out, and the centre too.", "Within 1.5 eV of the Fermi level the density of states, per eV and atom and averaged over about 0.1 eV, is highest (2.38) at the upper end of that range. Unaveraged, it is under 0.002, as in a gap or a very light band, from about −1.07 to −0.77 eV.", "The remaining notes are on the crystal's structure and ground state.", "The magnetic order is undecided, since the lowest states are too close to rank with confidence."]}, "run_times": {"this_property": ["Our DFT code, r²SCAN+rVV10 single point with density of states (15 atoms, 6×6×6 k-mesh, 10×10×10 k-mesh for the density of states, spin-polarised): 2.2 min on 16 vCPUs (Intel Xeon)."]}}